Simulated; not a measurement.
{"reaction": "[Sc(SO₄)(H₂O)₅]⁺ + H₂O ⇌ [Sc(SO₄)(OH)(H₂O)₅] + H⁺", "what": "Loss of a proton from Sc(III) with 1 × sulfate, at a net charge of +1", "ligand": {"name": "sulfate", "as_a_neutral_molecule": "H₂SO₄", "SMILES_without_its_movable_protons,_and_with_its_donors_numbered": "[O-:1]S([O-:2])(=[O:3])=[O:4]"}, "about": "An equilibrium in water at 25 °C and infinite dilution, of the sort that decides what wet etches, cleans and polishes dissolve and keep in solution. A complex here has one central atom, and is given in its lowest form found, with whatever number of bound waters that has. Ions and ligands are crossed to fill series, so many of these species would really precipitate, polymerise or react further, or form too slowly to be seen, and none of that is considered.", "series": ["Loss of a proton from M(III) with 1 × sulfate, at a net charge of +1", "Loss of a proton from Sc(III) with 1 × L, at a net charge of +1", "Loss of a proton from Sc(III) with n × sulfate, at a net charge of +3 − 2n", "Loss of a proton from Sc(III) with 1 × sulfate, at a net charge of q"], "method": {"solvent": "There are two models of the water, both inside a continuum. The fuller one gives each solute 12 explicit outer waters, beyond any that are bound to its centre. The other has no outer waters. The continuum has no hydrogen bonds, and hydrates small or highly charged ions too weakly, so without outer waters a reaction that neutralises charge is often too favourable by many powers of ten.", "structures": "The learned potential OrbMol-v2, with a cheap continuum and corrections from DFT, searched the number of bound waters, the donors, the protons' places, the shape and the conformation. The lowest forms were then relaxed in B3LYP-D4 by PySCF, in C-PCM water with SMD's radii, with def2-SVP on H to F, def2-TZVP on heavier atoms (less the main groups' f functions), and diffuse functions on N, chalcogens and halogens. They were ranked by their free energy in ωB97M-V, the main method, less 8 kJ/mol for each bound water, which is our estimate of its gain from outer waters. The lowest was given outer waters, as were any close second and any likely form with one or two more bound waters, which may last only among outer ones. The lowest of those was then taken, by that method and the potential's vibrations, or by DFT's own where those were in doubt. It's used in every method. The model with no outer waters uses the form from which that cluster was begun, which needn't be its own lowest. Except under its clusters, a species is described below as it is with no outer waters.", "outer_waters": "The learned potential searched about 250 arrangements of the outer waters on that form, and B3LYP-D4 relaxed the whole of the likeliest cluster in which the solute keeps its protons and ligands. Its vibrations are from one-sided differences of DFT's forces, less the potential's estimate of their anharmonic error. A solute X has the chemical potential of X(H₂O)₁₂, less that of (H₂O)₁₂ at a twelfth of the liquid's concentration. One minimum so stands for the liquid's many arrangements. Bound waters may come off as it relaxes, which leaves more than 12 outer ones, and those further ones are subtracted at water's own chemical potential. The solute's conformation isn't searched again among the waters, so it may keep an inner hydrogen bond that they would really open. A free ligand, or an ion with only water's ligands, usually has the mean of two or three independent searches. Any CCSD(T) value with outer waters is ωB97M-V's, plus what CCSD(T) changes in the reaction without them, in which each proton is for this counted as H₃O⁺ less H₂O. There is none if a species has another form among the waters.", "free_energies": "All methods share the terms for nuclear motion: a rigid rotor with B3LYP-D4's unscaled harmonic vibrations, from differences of its forces, with Grimme's free-rotor entropy for modes under about 100 cm⁻¹. Small imaginary wavenumbers, which waters' nearly free turns often give, count as real. The terms include the spin's multiplicity and the symmetry number, which for a complex and its clusters is that of its donors on the nearest ideal polyhedron, halved if it's chiral and its ligand isn't. A linear complex has the whole molecule's, if that is larger. Other forms, conformers and orbital degeneracy aren't counted. Solutes are at 1 mol/L, and water is the pure liquid.", "energies": "Final energies are single points by PySCF, in the def2-TZVPD basis with density fitting, in SMD's continuum of water at 25 °C, with SMD18's radii for Br and I and at least 2 Å for each metal. Elements past Kr have def2's scalar-relativistic core potentials, and there is no other relativity, no spin–orbit coupling and no counterpoise correction. The second continuum is C-PCM, with 1.2 times the van der Waals radii (1.32 Å for H, and at least 2.4 Å for metals) and no surface tensions. The values in a vacuum are on the same structures. There most ions with two or more negative charges don't bind their last electrons, which only the basis holds in. CCSD(T) is a composite estimate of its basis limit in a vacuum, with ωB97M-V's solvation energy added: Hartree–Fock in quadruple zeta, MP2's correlation extrapolated from triple and quadruple zeta (both by PySCF), and Psi4's DLPNO-CCSD(T) less its local MP2 in triple zeta, with its normal cut-offs, but for a tight one on pairs and looser ones on triples. The bases are jun-cc-pV(n+d)Z for H, B to F and Al to Cl, cc-pwCVnZ for the d block, and aug-cc-pwCVnZ less its highest diffuse shell for the heavier p block, with core potentials from Cu on. The d block's outer cores and the heavier p block's d shells are correlated, and other cores are frozen. On 14 small reactions of ours, the local approximation was 0.014 eV (0.6% of their mean size) from canonical CCSD(T) on average, and at most 0.04 eV (3%), and bound every complex a little too weakly.", "water": "With outer waters, a water molecule's chemical potential is the step from (H₂O)₁₂ to (H₂O)₁₃, by the means of about 16 searches of each. Without them, it's that of one molecule in the continuum, at 55.34 mol/L.", "protons": "With outer waters, the proton's chemical potential is calculated, as the step from (H₂O)₁₂ to H⁺(H₂O)₁₂. Without them it isn't calculated: its hydration free energy is −1112.5 kJ/mol, which Tissandier and colleagues derived from measurements (as given by Kelly, Cramer and Truhlar, J. Phys. Chem. B 111, 408).", "properties": "Charges, spins and Wiberg's bond orders are of ωB97M-V's orbitals in SMD, in intrinsic atomic orbitals that are built on the free atoms' Hartree–Fock orbitals. The frontier levels are that calculation's too, where the lowest empty one is often a diffuse state, and the dipole is about the centre of mass.", "tests": "Of 464 species that were searched again with twice the starts, 13 came out over 14 kJ/mol lower with outer waters, which is 2.5 powers of ten in a constant, and 13 as much higher. The largest fall was 25 kJ/mol. Of 925 searches of outer waters on ions that had several, 1 ended over 25 kJ/mol above their middle one, or the lower of two. Such a stray is left out, but wouldn't be noticed in a complex with a ligand, which nearly always has only one. In 189 reactions with no outer waters, ωB97M-V/def2-QZVPPD was 2.9 kJ/mol from the main method on average (4.2% of their free energies' mean size). In 189 reactions with no outer waters, ωB97M-V by Psi4 was 0.9 kJ/mol from the main method on average (1.3% of their free energies' mean size).", "runs": "The runs below include those on rival forms, whose warnings needn't apply to the forms that are used."}, "results": [{"model": "with 12 outer waters", "equation": "[Sc(SO₄)(H₂O)₅]⁺ + H₂O ⇌ [Sc(SO₄)(OH)(H₂O)₅] + H⁺", "known_error": "Against 183 pKa values of complexes and oxoacids that were measured, or follow from measured constants, ωB97M-V's values with 12 outer waters were 1.6 powers of ten off on average (26% of their mean size), with a mean error of −0.3. The other methods' average misses were: PBE0-D3(BJ) 2.2, r²SCAN-D4 2.6, CCSD(T) 2.1 (on 81). Between like-charged cases that differ only in the ion or the ligand, the 1548 changes were off by 55% of their measured mean size, and 90% of the 1221 of a power of ten or more had the right sign. Within one oxidation state, the 563 changes were off by 80% of their measured mean size, and 85% of the 362 of a power of ten or more had the right sign. The check of ωB97M-V, whose marks were 2 powers of ten, 50% and 85%, was missed. For the 50 with this case's charges, the mean error was −0.1, with a standard deviation of 2.5. For the 4 with this ion, the mean error was −0.2. Too few have this ligand to give an error for those.", "scatter": "Independent searches of one solute's outer waters scatter by about 6 kJ/mol, which here is a standard deviation of about 1.4 in the value.", "pKa": {"ωB97M-V": 6.9, "PBE0-D3(BJ)": 7.0, "r²SCAN-D4": 5.4, "CCSD(T)": 8.6}, "agreement": "The 4 methods agree in sign, and span 3.2, or 46% of ωB97M-V's value. They share the structures and the model of the water, whose errors aren't in that spread."}, {"model": "with no outer waters", "equation": "[Sc(SO₄)(H₂O)₅]⁺ + H₂O ⇌ [Sc(SO₄)(OH)(H₂O)₅] + H⁺", "known_error": "Against 184 pKa values of complexes and oxoacids that were measured, or follow from measured constants, ωB97M-V's values with no outer waters were 3.7 powers of ten off on average (61% of their mean size), with a mean error of −1.6. The other methods' average misses were: PBE0-D3(BJ) 3.7, r²SCAN-D4 3.6, LC-ωPBE-D3(BJ) 3.8, CCSD(T) 4.3 (on 98). Between like-charged cases that differ only in the ion or the ligand, the 1583 changes were off by 91% of their measured mean size, and 87% of the 1256 of a power of ten or more had the right sign. Within one oxidation state, the 564 changes were off by 118% of their measured mean size, and 85% of the 363 of a power of ten or more had the right sign. The check of ωB97M-V, whose marks were 2 powers of ten, 50% and 85%, was missed. For the 50 with this case's charges, the mean error was −2.6, with a standard deviation of 3.1. For the 4 with this ion, the mean error was −1.9. Too few have this ligand to give an error for those.", "pKa": {"ωB97M-V": 5.4, "PBE0-D3(BJ)": 7.6, "r²SCAN-D4": 6.1, "LC-ωPBE-D3(BJ)": 8.6, "CCSD(T)": 8.7}, "agreement": "The 5 methods agree in sign, and span 3.3, or 61% of ωB97M-V's value. They share the structures and the model of the water, whose errors aren't in that spread.", "in_another_continuum": {"ωB97M-V in C-PCM": 1.6}}], "free_energy's_parts_kJ_per_mol": {"ωB97M-V energy in a vacuum": 893.1, "ωB97M-V SMD solvation": 264.9, "the protons' cited hydration": -1112.5, "B3LYP-D4 nuclear motion, with spin and symmetry": -14.5, "total with no outer waters": 31.0, "ωB97M-V change to the model with outer waters": 8.6, "total with 12 outer waters": 39.5}, "species": [{"species": "[Sc(SO₄)(H₂O)₅]⁺", "spin": "singlet", "coordination_number": 7, "shape": "pentagonal bipyramidal", "opposite_each_other": ["H₂O and H₂O"], "bonds_to_the_centre": [{"donor": "sulfuryl O of SO₄", "B3LYP-D4_lengths_Å": [2.145, 2.146], "ωB97M-V_bond_orders": [0.44, 0.44]}, {"donor": "H₂O", "B3LYP-D4_lengths_Å": [2.166, 2.167, 2.202, 2.203, 2.223], "ωB97M-V_bond_orders": [0.36, 0.36, 0.34, 0.34, 0.32]}], "ωB97M-V_charges_e": {"Sc": 1.43, "SO₄": -1.42, "H₂O, on average": 0.2}, "most_positive_proton": {"on": "O", "ωB97M-V_charge_e": 0.447, "B3LYP-D4_bond_length_Å": 0.971}, "ωB97M-V_levels_eV": {"highest filled": -10.399, "lowest empty": 0.363}, "ωB97M-V_dipole_D": 30.63, "ωB97M-V_SMD_solvation_energy_kJ_per_mol": -580.6, "CCSD_T1_diagnostic": 0.0158, "B3LYP-D4_zero_point_energy_kJ_per_mol": 367.3, "symmetry_number": 2, "searched": {"relaxations by the learned potential": 220, "constitutions ranked by DFT": 28, "forms that DFT began to relax": 9}, "other_forms": [{"form": "[Sc(SO₄)(H₂O)₆]⁺", "spin": "singlet", "shape": "capped trigonal prismatic", "donors": {"sulfuryl O of SO₄": 1, "H₂O": 6}, "free_energy_above_it_with_no_outer_waters_kJ_per_mol": {"ωB97M-V": 16.1, "PBE0-D3(BJ)": 13.7, "r²SCAN-D4": 12.5, "LC-ωPBE-D3(BJ)": 18.7}}, {"form": "[Sc(SO₄)(H₂O)₇]⁺", "spin": "singlet", "shape": "square antiprismatic", "donors": {"sulfuryl O of SO₄": 1, "H₂O": 7}, "free_energy_above_it_with_no_outer_waters_kJ_per_mol": {"ωB97M-V": 27.9, "PBE0-D3(BJ)": 32.1, "r²SCAN-D4": 23.9, "LC-ωPBE-D3(BJ)": 37.4}}], "B3LYP-D4_harmonic_wavenumbers_cm⁻¹": "33 45 59 80 90 115 129 138 145 162 170 172 178 194 214 224 234 245 248 258 280 291 317 338 357 379 388 393 403 507 527 542 545 568 569 599 651 703 920 928 1128 1202 1563 1567 1570 1576 1610 3743 3744 3745 3747 3750 3822 3822 3824 3827 3828", "B3LYP-D4_atoms_Å": "Sc 0.000 0.000 0.000; O 0.493 0.773 -1.939; S -0.862 0.550 -2.608; O -1.604 -0.067 -1.425; O -0.748 -0.402 -3.702; O -1.463 1.816 -2.995; O 0.685 -0.518 2.050; O 1.062 -1.771 -0.654; O 1.832 1.195 0.260; O -1.503 -1.376 0.836; O -1.036 1.734 0.787; H 1.814 -1.717 -1.268; H 2.085 1.598 1.105; H -1.280 -2.066 1.481; H -0.718 2.215 1.569; H 1.581 -0.334 2.375; H 1.233 -2.519 -0.060; H -2.153 -1.759 0.225; H -2.006 1.773 0.806; H 0.089 -0.405 2.809; H 2.022 1.849 -0.432", "forms_compared_with_outer_waters": {"about": "Each is from its own search, and as DFT left it. Their free energies are by ωB97M-V and the learned potential's vibrations, and are unsure by about 10 kJ/mol. ", "forms": [{"form": "[Sc(SO₄)(H₂O)₅]⁺", "spin": "singlet", "shape": "pentagonal bipyramidal", "donors": {"sulfuryl O of SO₄": 2, "H₂O": 5}, "free_energy_kJ_per_mol": 0}, {"form": "[Sc(SO₄)(H₂O)₇]⁺", "spin": "singlet", "shape": "dodecahedral", "donors": {"sulfuryl O of SO₄": 1, "H₂O": 7}, "free_energy_kJ_per_mol": 2}]}, "its_clusters_with_outer_waters": [{"hydrogen_bonds_given_to_the_outer_waters": 8, "hydrogen_bonds_taken_from_them": 4, "ωB97M-V_charge_on_them_e": 0.53, "B3LYP-D4_bonds_to_the_centre_Å": {"sulfuryl O of SO₄": [2.202, 2.209], "H₂O": [2.106, 2.182, 2.189, 2.203, 2.216]}, "ωB97M-V_chemical_potential_less_that_with_no_outer_waters_kJ_per_mol": -32.7}], "the_first_cluster's_B3LYP-D4_atoms_Å": "Sc 0.000 0.000 0.000; O 0.198 0.829 -2.031; S -0.903 0.035 -2.718; O -1.386 -0.780 -1.533; O -0.370 -0.816 -3.767; O -1.954 0.937 -3.191; O 0.754 0.063 2.083; O 1.624 -1.255 -0.473; O 1.178 1.830 0.168; O -0.946 -1.772 0.905; O -1.683 1.231 0.666; H 2.475 -0.874 -0.841; H 1.430 2.122 1.056; H -0.979 -1.870 1.868; H -1.511 1.612 1.564; H 0.923 -0.774 2.588; H 1.844 -2.062 0.075; H -1.817 -2.091 0.551; H -2.559 0.759 0.758; H 0.201 0.640 2.663; H 0.942 2.646 -0.365; O -3.956 -0.093 1.109; H -3.879 -0.935 0.593; H -4.803 0.307 0.862; O 0.445 3.913 -1.294; H 0.498 4.771 -0.848; H -0.525 3.720 -1.379; O -2.167 3.119 -1.394; H -2.171 2.451 -2.112; H -2.085 2.567 -0.587; O 3.826 -0.195 -1.505; H 4.329 0.276 -0.824; H 3.463 0.514 -2.096; O 3.187 -2.118 5.275; H 3.612 -1.246 5.310; H 3.912 -2.734 5.085; O 2.578 1.605 -3.134; H 1.678 1.396 -2.793; H 2.721 2.535 -2.901; O -1.107 1.645 3.272; H -1.847 1.062 3.589; H -1.079 2.417 3.855; O -4.562 -4.604 -0.961; H -5.458 -4.645 -0.589; H -4.122 -5.400 -0.623; O 1.237 -2.246 3.385; H 1.935 -2.201 4.089; H 0.464 -2.658 3.801; O -3.145 -0.060 3.763; H -3.487 -0.154 2.843; H -2.840 -0.945 4.012; O -3.285 -2.283 -0.297; H -2.878 -1.910 -1.102; H -3.734 -3.129 -0.544; O 2.077 -3.381 1.040; H 3.011 -3.626 1.123; H 1.812 -3.051 1.933"}, {"species": "[Sc(SO₄)(OH)(H₂O)₅]", "spin": "singlet", "coordination_number": 7, "shape": "pentagonal bipyramidal", "opposite_each_other": ["H₂O and OH"], "bonds_to_the_centre": [{"donor": "sulfuryl O of SO₄", "B3LYP-D4_lengths_Å": [2.152], "ωB97M-V_bond_orders": [0.43]}, {"donor": "OH", "B3LYP-D4_lengths_Å": [1.941], "ωB97M-V_bond_orders": [0.83]}, {"donor": "H₂O", "B3LYP-D4_lengths_Å": [2.228, 2.237, 2.287, 2.294, 2.304], "ωB97M-V_bond_orders": [0.33, 0.29, 0.28, 0.28, 0.27]}], "ωB97M-V_charges_e": {"Sc": 1.37, "SO₄": -1.52, "H₂O, on average": 0.13, "OH": -0.5}, "most_positive_proton": {"on": "O", "ωB97M-V_charge_e": 0.434, "B3LYP-D4_bond_length_Å": 0.971}, "ωB97M-V_levels_eV": {"highest filled": -9.977, "lowest empty": 0.471}, "ωB97M-V_dipole_D": 28.78, "ωB97M-V_SMD_solvation_energy_kJ_per_mol": -346.5, "CCSD_T1_diagnostic": 0.0148, "B3LYP-D4_zero_point_energy_kJ_per_mol": 401.3, "symmetry_number": 1, "searched": {"relaxations by the learned potential": 220, "constitutions ranked by DFT": 27, "forms that DFT began to relax": 9}, "other_forms": [{"form": "[Sc(SO₄)(OH)(H₂O)₄]", "spin": "singlet", "shape": "octahedral", "donors": {"sulfuryl O of SO₄": 1, "H₂O": 4, "OH": 1}, "free_energy_above_it_with_no_outer_waters_kJ_per_mol": {"ωB97M-V": -17.2, "PBE0-D3(BJ)": -22.5, "r²SCAN-D4": -16.1, "LC-ωPBE-D3(BJ)": -23.8}}, {"form": "[Sc(SO₄)(OH)(H₂O)₃]", "spin": "singlet", "shape": "octahedral", "donors": {"sulfuryl O of SO₄": 2, "H₂O": 3, "OH": 1}, "free_energy_above_it_with_no_outer_waters_kJ_per_mol": {"ωB97M-V": -10.4, "PBE0-D3(BJ)": -14.0, "r²SCAN-D4": -7.3, "LC-ωPBE-D3(BJ)": -18.7}}], "B3LYP-D4_harmonic_wavenumbers_cm⁻¹": "44i 45 62 71 96 104 124 140 156 160 170 176 187 193 211 216 231 243 258 271 274 294 303 314 343 352 362 389 414 427 435 450 526 541 552 556 573 580 597 618 621 829 871 940 994 1058 1147 1565 1574 1578 1591 1601 3224 3257 3735 3750 3762 3807 3810 3820 3826 3838 3839", "B3LYP-D4_atoms_Å": "Sc 0.000 0.000 0.000; O 0.311 -1.959 0.834; S 1.504 -2.893 0.956; O 1.884 -3.296 -0.423; O 2.607 -2.121 1.585; O 1.121 -4.045 1.771; O 0.715 1.423 -1.664; O -0.288 2.149 0.727; O 0.821 -1.209 -1.682; O -1.799 -0.125 -0.719; O 2.056 0.363 0.804; O -0.786 -0.035 2.155; H -0.579 2.815 0.082; H 1.395 -0.737 -2.304; H 2.192 1.068 1.454; H 1.276 2.172 -1.404; H -2.593 0.356 -0.449; H -1.681 0.290 2.342; H 0.015 1.802 -2.220; H -0.776 2.340 1.543; H -0.777 -0.972 2.414; H 2.420 -0.477 1.199; H 1.290 -2.041 -1.405", "forms_compared_with_outer_waters": {"about": "Each is from its own search, and as DFT left it. Their free energies are by ωB97M-V and the learned potential's vibrations, and are unsure by about 10 kJ/mol. ", "forms": [{"form": "[Sc(SO₄)(OH)(H₂O)₅]", "spin": "singlet", "shape": "pentagonal bipyramidal", "donors": {"sulfuryl O of SO₄": 1, "H₂O": 5, "OH": 1}, "free_energy_kJ_per_mol": 0}, {"form": "[Sc(SO₄)(OH)(H₂O)₄]", "spin": "singlet", "shape": "octahedral", "donors": {"sulfuryl O of SO₄": 1, "H₂O": 4, "OH": 1}, "free_energy_kJ_per_mol": 11}]}, "its_clusters_with_outer_waters": [{"hydrogen_bonds_given_to_the_outer_waters": 7, "hydrogen_bonds_taken_from_them": 7, "ωB97M-V_charge_on_them_e": 0.09, "B3LYP-D4_bonds_to_the_centre_Å": {"sulfuryl O of SO₄": [2.097], "OH": [2.031], "H₂O": [2.193, 2.238, 2.267, 2.286, 2.287]}, "ωB97M-V_chemical_potential_less_that_with_no_outer_waters_kJ_per_mol": -22.2}], "the_first_cluster's_B3LYP-D4_atoms_Å": "Sc 0.000 0.000 0.000; O 0.570 -1.832 0.847; S 1.755 -2.733 1.065; O 2.173 -3.245 -0.263; O 2.840 -1.914 1.665; O 1.329 -3.814 1.960; O 0.455 1.600 -1.569; O -0.755 1.974 0.872; O 1.118 -1.053 -1.627; O -1.709 -0.452 -1.001; O 1.917 0.614 0.871; O -1.314 -0.451 1.792; H -1.701 2.058 0.607; H 1.669 -0.568 -2.285; H 2.058 1.413 1.454; H 0.817 2.414 -1.152; H -1.658 -0.453 -1.968; H -2.199 -0.063 1.855; H -0.373 1.914 -2.031; H -0.711 2.029 1.865; H -1.401 -1.406 2.008; H 2.419 -0.137 1.255; H 1.600 -1.867 -1.365; O -0.143 -4.465 -1.506; H -0.885 -3.954 -1.114; H 0.663 -4.078 -1.109; O -3.140 1.715 -0.439; H -4.069 1.602 -0.190; H -2.774 0.805 -0.637; O -1.915 -2.055 4.769; H -2.808 -1.682 4.830; H -1.882 -2.491 3.889; O 2.395 0.684 -3.301; H 2.106 0.632 -4.225; H 1.713 1.228 -2.846; O -2.272 -3.005 -0.350; H -2.122 -2.048 -0.599; H -3.158 -3.230 -0.671; O 0.015 -0.042 4.924; H 0.877 -0.441 4.659; H -0.658 -0.755 4.830; O -0.291 2.194 3.505; H -0.227 1.349 4.038; H -0.777 2.827 4.054; O 2.503 -1.053 4.269; H 3.161 -0.353 4.392; H 2.633 -1.362 3.341; O -1.807 2.496 -2.721; H -2.433 2.377 -1.970; H -1.766 3.453 -2.873; O -1.546 -3.268 2.294; H -0.601 -3.512 2.219; H -1.883 -3.269 1.366; O 2.165 2.806 2.367; H 1.328 2.684 2.874; H 1.915 3.405 1.633; O 1.021 3.846 -0.002; H 0.730 4.724 -0.291; H 0.223 3.401 0.367"}], "run_times": ["a search by a learned potential (OrbMol-v2, with a cheap continuum), with single points and forces by B3LYP-D4 in C-PCM water in PySCF, 2 runs (26 to 27 atoms): 618 to 715 s each on 16 vCPUs (AMD EPYC).", "relaxation of the likeliest forms by B3LYP-D4 in C-PCM water, in PySCF, 2 runs (26 to 27 atoms): 823 to 836 s each on 16 vCPUs (AMD EPYC).", "a search by a learned potential (OrbMol-v2, with a cheap continuum), with single points by B3LYP-D4 in C-PCM water in PySCF (3 atoms): 18 s on 8 vCPUs (AMD EPYC).", "relaxation of the likeliest forms by B3LYP-D4 in C-PCM water, in PySCF (3 atoms): 17 s on 4 vCPUs (AMD EPYC).", "vibrations by B3LYP-D4 in C-PCM water, in PySCF (3 atoms): 5 s on 4 vCPUs (AMD EPYC).", "def2-TZVPD single points in PySCF, in four functionals in SMD water, and in ωB97M-V also in C-PCM and a vacuum, 8 runs (3 to 24 atoms): 11 to 1,602 s each on 4 vCPUs (AMD EPYC, Intel Xeon).", "def2-TZVPD single points in PySCF, in four functionals in SMD water, and in ωB97M-V also in C-PCM and a vacuum (27 atoms): 723 s on 8 vCPUs (Intel Xeon).", "vibrations by B3LYP-D4 in C-PCM water, in PySCF, 6 runs (17 to 27 atoms): 357 to 1,415 s each on 16 vCPUs (AMD EPYC).", "a search of outer waters by a learned potential (OrbMol-v2, with a cheap continuum), 4 runs (56 to 63 atoms): 1,144 to 1,556 s each on 32 vCPUs (AMD EPYC).", "relaxation with outer waters by B3LYP-D4 in C-PCM water, in PySCF, 2 runs (56 to 57 atoms): 1,947 to 2,520 s each on 16 vCPUs (AMD EPYC).", "def2-TZVPD single points in PySCF, in three functionals in SMD water, 4 runs (56 to 63 atoms): 936 to 1,212 s each on 32 vCPUs (AMD EPYC).", "relaxation with outer waters by B3LYP-D4 in C-PCM water, in PySCF, 2 runs (59 to 63 atoms): 746 to 2,337 s each on 32 vCPUs (AMD EPYC).", "vibrations with outer waters by B3LYP-D4 in C-PCM water, in PySCF, 6 runs (57 to 59 atoms): 1,843 to 3,000 s each on 32 vCPUs (AMD EPYC).", "a search for forms with more bound waters by a learned potential (OrbMol-v2, with a cheap continuum), with single points by B3LYP-D4 in C-PCM water in PySCF (26 atoms): 114 s on 8 vCPUs (AMD EPYC)."]}